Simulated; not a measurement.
{"formula": "IrAuB", "space_group": "Fddd", "property": "relaxed structure and formation energy", "method": {"name": "r²SCAN", "program": "our DFT code", "known_error": "On alloys and other crystals with few anions or none in our tests, it missed measured formation enthalpies by 0.05 eV per atom and volumes by 1.5% on average. Its competing phases and elements may have used any of our builds. Put on one zero, their energies agreed within 0.13 meV per atom in nine of ten, but about one magnetic run in fifty ended in another state."}, "notes": ["The values with spin–orbit coupling rest on a further run, with no atom moved. All the others leave it out. In our tests on six compounds, our DFT code and VASP differed by 0.01 eV per atom on average in the coupling's effect on the formation energy.", "The hull is built from a list of measured and predicted phases of these elements, in the same method. Most of those were relaxed by a learned potential and then loosely by DFT, which in a few left the potential's cell as it was.", "In our tests the cohesive energies of 22 transition metals missed by 0.4 eV per atom on average, and a compound carries its elements' errors in proportion.", "The states at the Fermi level are averaged over about 0.1 eV.", "The formation energy is relative to fcc Ir, fcc Au and α-rhombohedral B.", "Our list of phases has no other structure of this formula, so none was compared."], "values": {"formation_energy_eV_per_atom": -0.094, "energy_above_hull_meV_per_atom": 79, "cohesive_energy_eV_per_atom": 5.67, "band_gap_eV": 0.0, "states_at_fermi_level_per_eV_per_atom": 0.18, "unenhanced_sommerfeld_coefficient_mJ_per_K2_per_mol_of_atoms": 0.43, "density_g_per_cm3": 16.68, "volume_Å3_per_atom": 13.27, "magnetic_order": "none", "formation_energy_with_spin_orbit_eV_per_atom": -0.081, "band_gap_with_spin_orbit_eV": 0.0, "states_at_fermi_level_with_spin_orbit_per_eV_per_atom": 0.19, "dimensions_of_bonding": 3, "is_polar": false, "nearest_neighbours_Å": {"Ir–B": 2.15, "Au–B": 2.39}, "neighbours": {"Ir": "4 B (2 at 2.15 and 2 at 2.16 Å), 3 Ir (1 at 2.76 and 2 at 2.87 Å) and 4 Au (2 at 2.77 and 2 at 2.85 Å)", "Au": "4 B (2 at 2.39 and 2 at 2.86 Å, the nearest two 180° apart), 4 Ir (2 at 2.77 and 2 at 2.85 Å) and 4 Au (2 at 2.86 and 2 at 3.06 Å)", "B": "4 Ir (2 at 2.15 and 2 at 2.16 Å) and 4 Au (2 at 2.39 and 2 at 2.86 Å)"}, "lowest_mixture_of_other_formulas": [{"formula": "IrB", "space_group": "Cmcm", "share_of_atoms": 0.667, "formation_energy_eV_per_atom": -0.26, "structure_is_by_analogy": true}, {"formula": "Au", "share_of_atoms": 0.333}], "energy_above_that_mixture_meV_per_atom": 79}, "structure": {"origin_choice": 2, "cell": {"a": 6.706, "b": 9.273, "c": 10.244}, "sites": [["Ir", "16g", 0.125, 0.125, 0.4901], ["Au", "16c", 0, 0, 0], ["B", "16f", 0.125, 0.4473, 0.125]], "relaxed_in": "r²SCAN", "before_relaxation": {"source": "a calculated one from the Alexandria database", "space_group": "Fdd2", "cell": {"a": 9.277, "b": 10.333, "c": 6.798}, "sites": [["Ir", "16b", 0.0018, 0.1346, 0], ["Au", "16b", 0.1161, 0.1209, 0.6181], ["B", "16b", 0.0711, 0.2473, 0.2538]]}}, "notes_on_the_results": {"notes": ["DFT reaches this structure both by itself and after a learned potential has taken the relaxation's first steps. No distortion of lower symmetry was looked for, except any that an order of spins or orbitals brings, so the crystal may be unstable against one.", "The crystal's relaxation began in space group Fdd2 with 12 atoms in the primitive cell, and ended within 0.03 Å of the higher symmetry of space group Fddd.", "The relaxed crystal is itself among the listed phases, one built by analogy with a form of IrCuB.", "No lower state came from starting with parallel spins.", "Its electrons could fill whole bands, but these overlap the next by at least 0.87 eV."]}, "run_times": {"relaxation_and_ground_state": ["The learned potential PET-MAD, first guess at the structure, which DFT may not use (12 atoms): 10 s on 4 vCPUs (Intel Xeon).", "Our DFT code, r²SCAN single point, 5 runs (12 atoms): from 10 s (6×6×6 k-mesh, light settings) to 22 s (6×6×6 k-mesh, spin-polarised, light settings) on 4 vCPUs (AMD EPYC), summing to 79 s.", "Our DFT code, r²SCAN relaxation, 3 runs (12 atoms): from 11 s (256 k-points, 4 steps) to 16 s (256 k-points, 7 steps) on 16 vCPUs (AMD EPYC), summing to 41 s.", "Our DFT code, r²SCAN relaxation (12 atoms, 105 k-points, 5 steps): 23 s on 4 vCPUs (Intel Xeon).", "Our DFT code, r²SCAN single point with band energies (12 atoms, 288 k-points, bands at 258 k-points): 16 s on 16 vCPUs (AMD EPYC).", "Our DFT code, r²SCAN single point with density of states (12 atoms, 5×5×5 k-mesh, 10×10×10 k-mesh for the density of states): 12 s on 16 vCPUs (AMD EPYC).", "Our DFT code, r²SCAN+SOC single point with density of states (12 atoms, 5×5×5 k-mesh, 10×10×10 k-mesh for the density of states): 83 s on 16 vCPUs (Intel Xeon).", "Together these used 48 vCPU-minutes."]}}